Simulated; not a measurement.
{"formula": "Na3TlAt4", "space_group": "Cmmm", "property": "spin–orbit splittings at the band edges", "method": {"name": "r²SCAN with spin–orbit coupling", "program": "dft", "known_error": "In our tests on 11 semiconductors with no atom heavier than tellurium, r²SCAN's split-off energies were typically 5% under the measured ones (in Carrier and Wei, arXiv:cond-mat/0403409), while its gaps are usually too narrow, and its spin splittings have had only one test against measurement (Sakano et al., arXiv:1205.3005)."}, "notes": ["The bands, and so the gap, were made self-consistent with spin–orbit coupling, with no atom moved.", "The crystal has an inversion, which with time reversal keeps every level twofold, so no band's spins are split.", "The ground state's gap with the coupling is from another run, whose band edges were sought in another way.", "Coordinates of k are in the reciprocal axes of the conventional cell.", "The remaining notes are on the crystal's structure and ground state.", "Nearly all the compounds of At from which the hull is built are copies of like elements' compounds, so a missing competing phase is likelier than usual.", "Spin–orbit coupling, left out unless a result names it, is strong in At. In our r²SCAN tests it raised four astatides' formation energies by 0.2 eV per At atom, lowered KAtF₄'s by as much, and narrowed the astatides' gaps by up to 0.9 eV.", "The gap in r²SCAN+rVV10 is typically 20 to 30% too narrow, by our tests.", "With spin–orbit coupling a gap in r²SCAN+rVV10 is usually too narrow, so it needn't be nearer the real one than the gap without."], "values": {"r²SCAN_gap_without_the_coupling_eV": 3.04, "r²SCAN_gap_with_the_coupling_eV": 2.47, "valence_top_at": "near k = (0.56, 0, 0)", "conduction_bottom_at": "zone-boundary point k = (0.5, 0.5, 0)", "valence_spin_splitting_meV": 0, "valence_spin_splitting_coefficient_α_eV_Å": 0, "conduction_spin_splitting_meV": 0, "conduction_spin_splitting_coefficient_α_eV_Å": 0}, "structure": {"cell": {"a": 9.578, "b": 13.475, "c": 4.729}, "sites": [["Na", "2a", 0, 0, 0], ["Na", "4f", 0.25, 0.25, 0.5], ["Tl", "2b", 0.5, 0, 0], ["At", "4h", 0.2338, 0, 0.5], ["At", "4i", 0, 0.2423, 0]], "relaxed_in": "r²SCAN+rVV10", "starting_structure": "a guess, made by putting other elements into another crystal's structure, with its cell estimated from like compounds, by learned potentials and a fit to DFT's volumes"}, "ground_state": {"method": "r²SCAN+rVV10", "program": "dft", "energy_above_hull_meV_per_atom": 16, "magnetic_order": "none"}, "notes_on_the_results": {"notes": ["Without the coupling, neither edge is a threefold level that lies clear of the other bands, so no split-off energy is given."]}, "run_times": {"this_property": ["r²SCAN single point, 2 runs (8 atoms): 14 s (32 k-points) and 22 s (120 k-points) on 4 vCPUs (Intel Xeon).", "r²SCAN single point with band energies, 2 runs (8 atoms, 32 k-points): 17 s (bands at 20 k-points) and 34 s (bands at 65 k-points) on 4 vCPUs (Intel Xeon).", "r²SCAN+SOC single point with band energies (8 atoms, 32 k-points, with a search for the band edges over many further k-points): 4.4 min on 16 vCPUs (Intel Xeon).", "Together these used 76 vCPU-minutes."]}}